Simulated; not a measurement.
{"formula": "Y4NbN5", "space_group": "I4", "property": "band gap", "method": {"name": "HSE06, without phonons or spin–orbit coupling", "program": "dft", "known_error": "In our tests HSE06 closed several narrow gaps, of up to 0.3 eV, and an optical one of 0.75 eV. A zero can also be false where the real crystal has a lower symmetry."}, "notes": ["The calculation keeps the crystal's symmetry, so it could miss a gap that needs orbitals or charges to order, or atoms to pair."], "values": {"band_gap_eV": 0.0}, "structure": {"cell": {"a": 7.525, "c": 4.827}, "sites": [["Y", "8c", 0.1005, 0.2993, 0], ["Nb", "2a", 0, 0, 0.4708], ["N", "2a", 0, 0, 0.0387], ["N", "8c", 0.0948, 0.2829, 0.4963]], "relaxed_in": "r²SCAN", "starting_structure": "a calculated one from the Alexandria database"}, "ground_state": {"method": "r²SCAN", "program": "dft", "energy_above_hull_meV_per_atom": 73, "band_gap_eV": 0.0, "magnetic_order": "none"}, "run_times": {"this_property": ["HSE06 single point with band energies (10 atoms, 6×6×6 k-mesh, bands at 6 k-points): 48 s on 16 vCPUs (AMD EPYC).", "HSE06 single point (10 atoms, 6×6×6 k-mesh): 24 s on 16 vCPUs (AMD EPYC).", "Together these used 19 vCPU-minutes."]}}